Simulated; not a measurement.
{"material": "amorphous Al₀.₆Sc₀.₄O₀.₉₁N₀.₃₉ on monolayer WSe₂", "family": "amorphous insulators on monolayer channels", "design": {"channel": "WSe2", "host": "Al", "guest": "Sc", "share": 0.4, "nitrogen": 0.3}, "what": "one cell of amorphous Al₀.₆Sc₀.₄O₀.₉₁N₀.₃₉", "formula": "Al31Sc21N20O48", "method": "Quenched from the melt with the learned potential PET-MAD, which also gave the vibrations, and relaxed with its cell in r²SCAN (our DFT code). The gap with vibrations is from one snapshot, so its difference from the gap at rest is noisy. A gap is at Γ. It passes over one filled level for every 20 anions, and up to as many empty ones that are spread over fewer than ten atoms. Our DFT code is version 0.2.0, and VASP is version 6.6.1, in our patched build r10. PET-MAD gives forces in two ways, as the gradient of its energy and by a quicker direct prediction, which needn't agree with it. This cell was quenched with the gradient, and the glasses in the method's own check against measurements with the direct forces. The optical permittivity is from r²SCAN in VASP.", "check_against_measurements": {"summary": "This method failed its check, against 20 barriers for holes by photoemission on MoS₂ and WS₂ of one or more layers. A change of insulator was 1.31 eV off (root mean square), where 0.5 was allowed and predicting no change gives 1.28. The values were 1.0 eV off, and the worst, one each of TiO₂ and ZnO, 2.5 eV. Three changes of channel on silica were 0.95 eV off, against 0.57. Six conduction edges by internal photoemission were from 0.4 eV too low to 1.4 eV too high. These figures are from before hydrogen was tethered to the anions in the melt. The channel's gap, which the barrier for electrons subtracts, is unchecked, as are the density, the permittivity and the bonds.", "properties": {}}, "caveats": ["By our own rule, a cell is partly crystallised if its cations' strongest Bragg peak is over half a perfect crystal's. Glassy ones have 0.15 to 0.4 of it, and some lie between.", "The hybrid's gaps of these glasses can miss those of real films by about 2 eV either way. Silica's is 9.9 eV against a measured 8.9 (Afanas'ev and Stesmans, 2000)."], "quench_ps": 13.8, "partly_crystallised": false, "density_g_cm3": 3.278, "optical_permittivity_zz": 3.919, "gap_ev": {"r2scan": 3.441, "hse06": 4.312, "dielectric_dependent_pbe0": 5.093, "dielectric_dependent_pbe0_with_vibrations": 4.932}, "cations": {"Al": {"anions_around": 4.258, "median_bond_angstrom": 1.834}, "Sc": {"anions_around": 5.81, "median_bond_angstrom": 2.147}}, "largest_force_left_ev_angstrom": 0.022, "structure_from_learned_potential": {"lattice_angstrom": [[11.307, 0.0, 0.0], [0.0, 11.307, 0.0], [0.0, 0.0, 11.307]], "sites_fractional": [["Al", 0.4773, 0.8794, 0.2289], ["N", 0.6863, 0.3818, 0.0721], ["Al", 0.7728, 0.822, 0.4279], ["O", 0.4816, 0.6255, 0.556], ["N", 0.634, 0.7389, 0.415], ["N", 0.4534, 0.0066, 0.6955], ["O", 0.2739, 0.8782, 0.9009], ["Al", 0.5572, 0.7407, 0.9904], ["O", 0.1593, 0.2851, 0.5929], ["Al", 0.6208, 0.975, 0.6138], ["N", 0.4002, 0.1971, 0.4691], ["Sc", 0.535, 0.1483, 0.3467], ["N", 0.2847, 0.2187, 0.7767], ["N", 0.2747, 0.4979, 0.7691], ["Sc", 0.3079, 0.3096, 0.1863], ["N", 0.4822, 0.2399, 0.1923], ["O", 0.5139, 0.5712, 0.2978], ["N", 0.8352, 0.9338, 0.3299], ["O", 0.5984, 0.826, 0.6697], ["O", 0.0349, 0.5675, 0.3865], ["O", 0.8157, 0.4608, 0.3927], ["O", 0.399, 0.4117, 0.6008], ["O", 0.8735, 0.7002, 0.4409], ["O", 0.0856, 0.9538, 0.7366], ["O", 0.4978, 0.8708, 0.9202], ["Al", 0.2422, 0.1877, 0.9301], ["Sc", 0.198, 0.0455, 0.1385], ["O", 0.9569, 0.28, 0.0808], ["Al", 0.0243, 0.7254, 0.6876], ["Al", 0.4185, 0.5543, 0.69], ["Sc", 0.8642, 0.5251, 0.5684], ["Sc", 0.3538, 0.4595, 0.9442], ["Sc", 0.9512, 0.0377, 0.0109], ["O", 0.2363, 0.0241, 0.5391], ["Sc", 0.9037, 0.9744, 0.7028], ["O", 0.9306, 0.6404, 0.0], ["Al", 0.7682, 0.3028, 0.3928], ["Al", 0.1161, 0.9333, 0.4919], ["O", 0.2507, 0.4022, 0.333], ["O", 0.3908, 0.7863, 0.3448], ["Sc", 0.7794, 0.5542, 0.0222], ["Al", 0.8777, 0.5897, 0.3179], ["Al", 0.7952, 0.2666, 0.1072], ["O", 0.7645, 0.2431, 0.8228], ["Sc", 0.2208, 0.245, 0.4216], ["O", 0.0141, 0.0256, 0.1802], ["N", 0.3601, 0.1038, 0.003], ["N", 0.3329, 0.91, 0.1559], ["Al", 0.4985, 0.3111, 0.5341], ["O", 0.0033, 0.5654, 0.6836], ["Al", 0.8461, 0.0365, 0.4551], ["O", 0.5408, 0.5167, 0.7885], ["O", 0.4256, 0.6413, 0.9804], ["O", 0.7089, 0.0663, 0.712], ["Al", 0.2723, 0.3545, 0.6843], ["Al", 0.0364, 0.728, 0.3998], ["Al", 0.6379, 0.6739, 0.2595], ["Sc", 0.8641, 0.7967, 0.9317], ["Al", 0.4773, 0.6752, 0.4116], ["Al", 0.9503, 0.882, 0.2232], ["N", 0.1934, 0.1805, 0.2475], ["O", 0.5733, 0.0007, 0.2363], ["Al", 0.7309, 0.0977, 0.878], ["Al", 0.0719, 0.3796, 0.0334], ["Al", 0.1173, 0.5424, 0.8127], ["O", 0.7236, 0.6152, 0.6466], ["O", 0.4629, 0.3186, 0.9319], ["Sc", 0.2863, 0.7035, 0.8724], ["O", 0.2214, 0.324, 0.0176], ["N", 0.7903, 0.2055, 0.2584], ["O", 0.8438, 0.9842, 0.8719], ["N", 0.7919, 0.1792, 0.5032], ["N", 0.6952, 0.6952, 0.926], ["O", 0.9715, 0.72, 0.2387], ["N", 0.1187, 0.8647, 0.3421], ["O", 0.9936, 0.0331, 0.518], ["O", 0.2288, 0.6797, 0.1972], ["O", 0.4054, 0.4578, 0.1253], ["Sc", 0.8982, 0.3605, 0.7969], ["Al", 0.0982, 0.4405, 0.3214], ["N", 0.7748, 0.4746, 0.8591], ["Sc", 0.9681, 0.2509, 0.5517], ["Sc", 0.4613, 0.1621, 0.7866], ["Sc", 0.7438, 0.0231, 0.1924], ["O", 0.5396, 0.0079, 0.4802], ["O", 0.7632, 0.603, 0.21], ["Sc", 0.5649, 0.3973, 0.2108], ["Sc", 0.0779, 0.6459, 0.0953], ["O", 0.0445, 0.4194, 0.8846], ["O", 0.579, 0.2628, 0.6638], ["O", 0.773, 0.925, 0.5509], ["O", 0.1293, 0.7043, 0.7975], ["O", 0.0683, 0.4726, 0.1637], ["O", 0.9022, 0.7992, 0.7478], ["O", 0.0349, 0.8595, 0.9845], ["O", 0.1933, 0.5751, 0.9734], ["O", 0.585, 0.1327, 0.924], ["Al", 0.4701, 0.8578, 0.7592], ["Al", 0.7357, 0.2241, 0.6547], ["O", 0.8416, 0.8975, 0.0985], ["N", 0.0276, 0.3069, 0.3858], ["Sc", 0.0014, 0.1999, 0.248], ["N", 0.5497, 0.7554, 0.1526], ["Al", 0.2517, 0.8168, 0.2665], ["O", 0.7835, 0.1246, 0.0343], ["Al", 0.6195, 0.7027, 0.578], ["Al", 0.3774, 0.9448, 0.9984], ["Sc", 0.1474, 0.1209, 0.6965], ["Al", 0.3962, 0.0511, 0.5467], ["N", 0.12, 0.0832, 0.9523], ["N", 0.8445, 0.3634, 0.627], ["O", 0.9785, 0.1704, 0.7177], ["O", 0.6026, 0.3219, 0.4056], ["O", 0.3996, 0.7185, 0.7416], ["Al", 0.6835, 0.5909, 0.7982], ["Sc", 0.638, 0.3626, 0.886], ["O", 0.0707, 0.7859, 0.5494], ["Al", 0.4891, 0.1946, 0.0355], ["Al", 0.1296, 0.9312, 0.8845], ["Sc", 0.3946, 0.6289, 0.1588]]}, "structure_after_r2scan": {"lattice_angstrom": [[11.248, -0.048, 0.095], [-0.048, 11.259, 0.084], [0.095, 0.084, 11.318]], "sites_fractional": [["Al", 0.479, 0.8771, 0.2292], ["N", 0.6888, 0.3829, 0.0715], ["Al", 0.7736, 0.8235, 0.4269], ["O", 0.4813, 0.6274, 0.5585], ["N", 0.6345, 0.7391, 0.4141], ["N", 0.4519, 0.0075, 0.6959], ["O", 0.2741, 0.877, 0.902], ["Al", 0.5574, 0.7414, 0.9916], ["O", 0.1573, 0.2838, 0.5979], ["Al", 0.6194, 0.9763, 0.6138], ["N", 0.4019, 0.1982, 0.4696], ["Sc", 0.5384, 0.1487, 0.3481], ["N", 0.2899, 0.2213, 0.7773], ["N", 0.2739, 0.4997, 0.7699], ["Sc", 0.3089, 0.3059, 0.1867], ["N", 0.4839, 0.2379, 0.193], ["O", 0.5136, 0.5699, 0.3006], ["N", 0.8361, 0.9374, 0.3278], ["O", 0.5974, 0.8263, 0.6706], ["O", 0.0376, 0.569, 0.3879], ["O", 0.8196, 0.4601, 0.3952], ["O", 0.3996, 0.4135, 0.6004], ["O", 0.8738, 0.7014, 0.4399], ["O", 0.083, 0.9464, 0.731], ["O", 0.4987, 0.8716, 0.9201], ["Al", 0.2425, 0.1892, 0.9299], ["Sc", 0.2003, 0.0397, 0.1414], ["O", 0.961, 0.2819, 0.0771], ["Al", 0.0259, 0.7314, 0.6887], ["Al", 0.4183, 0.5551, 0.6916], ["Sc", 0.8674, 0.5271, 0.5691], ["Sc", 0.3564, 0.4577, 0.9447], ["Sc", 0.953, 0.0416, 0.0038], ["O", 0.236, 0.026, 0.5365], ["Sc", 0.8972, 0.974, 0.7012], ["O", 0.9328, 0.6391, 0.0007], ["Al", 0.7697, 0.304, 0.3907], ["Al", 0.1154, 0.9371, 0.4891], ["O", 0.2519, 0.3987, 0.3312], ["O", 0.3901, 0.7844, 0.3478], ["Sc", 0.7808, 0.553, 0.0233], ["Al", 0.8795, 0.5901, 0.3181], ["Al", 0.7986, 0.2678, 0.1055], ["O", 0.7576, 0.2436, 0.8226], ["Sc", 0.2211, 0.2389, 0.4246], ["O", 0.0132, 0.0291, 0.1721], ["N", 0.3511, 0.1024, 0.0118], ["N", 0.335, 0.9047, 0.1559], ["Al", 0.4984, 0.3141, 0.5315], ["O", 0.0071, 0.5698, 0.682], ["Al", 0.8449, 0.0398, 0.4524], ["O", 0.5395, 0.5175, 0.7922], ["O", 0.4242, 0.6431, 0.9837], ["O", 0.707, 0.0663, 0.7128], ["Al", 0.2722, 0.3559, 0.6843], ["Al", 0.0365, 0.7304, 0.3986], ["Al", 0.6392, 0.6732, 0.2602], ["Sc", 0.863, 0.7969, 0.9336], ["Al", 0.4781, 0.6742, 0.4134], ["Al", 0.9503, 0.884, 0.2197], ["N", 0.1952, 0.1736, 0.2503], ["O", 0.5736, 0.0008, 0.237], ["Al", 0.7276, 0.0962, 0.8789], ["Al", 0.0755, 0.3886, 0.0318], ["Al", 0.1155, 0.5442, 0.8088], ["O", 0.7236, 0.6156, 0.6453], ["O", 0.4637, 0.314, 0.9347], ["Sc", 0.2857, 0.7008, 0.8762], ["O", 0.2214, 0.3239, 0.0182], ["N", 0.792, 0.2065, 0.2573], ["O", 0.8399, 0.9827, 0.8724], ["N", 0.7897, 0.1811, 0.5026], ["N", 0.6958, 0.6935, 0.9272], ["O", 0.9709, 0.722, 0.2381], ["N", 0.1179, 0.8695, 0.3378], ["O", 0.9929, 0.0377, 0.5109], ["O", 0.2274, 0.676, 0.2025], ["O", 0.4077, 0.4562, 0.1242], ["Sc", 0.8976, 0.3586, 0.7986], ["Al", 0.1001, 0.4417, 0.3227], ["N", 0.7771, 0.4766, 0.8575], ["Sc", 0.9698, 0.2486, 0.5517], ["Sc", 0.4648, 0.1641, 0.7839], ["Sc", 0.7448, 0.024, 0.1898], ["O", 0.5389, 0.007, 0.4805], ["O", 0.7643, 0.6005, 0.2117], ["Sc", 0.5665, 0.3965, 0.2108], ["Sc", 0.0776, 0.649, 0.0969], ["O", 0.0442, 0.42, 0.8821], ["O", 0.5786, 0.264, 0.6596], ["O", 0.7721, 0.926, 0.5497], ["O", 0.1269, 0.7078, 0.802], ["O", 0.0649, 0.4729, 0.1668], ["O", 0.899, 0.7981, 0.7493], ["O", 0.0359, 0.8597, 0.9874], ["O", 0.1909, 0.5697, 0.9779], ["O", 0.5798, 0.1211, 0.9274], ["Al", 0.4684, 0.8584, 0.7606], ["Al", 0.7356, 0.2256, 0.6542], ["O", 0.8403, 0.8973, 0.0975], ["N", 0.0304, 0.3042, 0.3853], ["Sc", 0.0024, 0.2018, 0.2461], ["N", 0.5521, 0.7544, 0.153], ["Al", 0.2524, 0.8136, 0.2688], ["O", 0.7854, 0.1281, 0.0312], ["Al", 0.6196, 0.7046, 0.5783], ["Al", 0.3771, 0.9434, 0.9984], ["Sc", 0.1419, 0.1205, 0.7121], ["Al", 0.3951, 0.0509, 0.5475], ["N", 0.118, 0.0838, 0.9282], ["N", 0.8483, 0.363, 0.6289], ["O", 0.969, 0.1628, 0.7178], ["O", 0.6035, 0.3256, 0.4015], ["O", 0.398, 0.7188, 0.7438], ["Al", 0.6847, 0.5931, 0.798], ["Sc", 0.6382, 0.3655, 0.8883], ["O", 0.0708, 0.788, 0.5466], ["Al", 0.4866, 0.1882, 0.038], ["Al", 0.1288, 0.9243, 0.8785], ["Sc", 0.3942, 0.6261, 0.1623]]}, "run_times": ["r²SCAN and HSE06 on the channel in our DFT code, 2 runs (3 to 12 atoms): 24 to 45 s each on 16 vCPUs (AMD EPYC, Intel Xeon).", "melt and quench of the film with PET-MAD, 16 runs (150 atoms): 1,250 to 2,654 s each on 4 vCPUs (AMD EPYC, Intel Xeon).", "relaxation of the sheet on the film with PET-MAD and D3, 16 runs (186 atoms): 527 to 788 s each on 4 vCPUs (AMD EPYC).", "r²SCAN+rVV10 relaxation of the stack in our DFT code, 16 runs (186 atoms): 102 to 157 s each on 16 vCPUs (AMD EPYC).", "melt, quench and vibrations of the glass with PET-MAD, on its energy's gradient, 6 runs (120 atoms): 4,163 to 4,284 s each on 4 vCPUs (AMD EPYC).", "r²SCAN relaxation of the glass in our DFT code, 6 runs (120 atoms): 93 to 362 s each on 16 vCPUs (AMD EPYC, Intel Xeon).", "levels of the glass in our DFT code, once with HSE06 and twice with dielectric-dependent PBE0, 6 runs (120 atoms): 163 to 599 s each on 16 vCPUs (AMD EPYC, Intel Xeon)."]}